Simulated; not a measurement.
{"formula": "Si3Cl8", "space_group": "F-43c", "property": "effective masses", "method": {"name": "r²SCAN+rVV10 without spin–orbit coupling or phonons, as the bare bands' conductivity masses, averaged over each edge's carriers at 300 K", "program": "The DFT code and BoltzTraP2 26.3.1"}, "notes": ["The distance to the next band is the least at one k-point, among the states within 0.1 eV of the edge.", "A density-of-states mass gives the effective density of states at 300 K, and can lie under the conductivity mass where a band isn't parabolic.", "The remaining notes are on the crystal's structure and ground state.", "In a crystal of molecules, the gap in r²SCAN+rVV10 was typically 35 to 45% narrower than by G₀W₀ in our tests."], "caution": "Some of these results are doubtful; see the notes after them.", "structure": {"cell": {"a": 16.966}, "sites": [["Si", "8a", 0, 0, 0], ["Si", "8b", 0.25, 0.25, 0.25], ["Si", "32e", 0.0796, 0.0796, 0.0796], ["Cl", "32e", 0.3187, 0.3187, 0.3187], ["Cl", "96h", 0.0175, 0.1173, 0.1751]], "relaxed_in": "r²SCAN+rVV10", "starting_structure": "a measured one from the Crystallography Open Database"}, "values": {"electron_mass_mₑ": 11, "electron_density_of_states_mass_mₑ": 13, "effective_density_of_conduction_states_at_300_K_per_cm3": 1.1e+21, "conduction_bottom_at": "X", "distance_to_the_next_conduction_band_eV": 0.0, "hole_mass_mₑ": 39, "hole_density_of_states_mass_mₑ": 26, "effective_density_of_valence_states_at_300_K_per_cm3": 3.4e+21, "valence_top_at": "X", "distance_to_the_next_valence_band_eV": 0.0}, "ground_state": {"method": "r²SCAN+rVV10", "program": "dft", "energy_above_hull_meV_per_atom": 23, "magnetic_order": "none"}, "notes_on_the_results": {"notes": ["Two bands meet at the valence top, to within 5 meV.", "A check of the slopes at some points suggests that the interpolation makes the holes about 10% too heavy.", "The remaining notes are on the crystal's structure and ground state.", "Its volume ends 6% smaller than in the measured structure from which it began. The calculation leaves out thermal and zero-point expansion."], "on_the_method": {"known_error": "We have no test on crystals of molecules or on bands as narrow as its electrons' and holes', whose masses depend strongly on the functional, and whose real carriers often hop as small polarons."}}, "run_times": {"this_property": ["r²SCAN+rVV10 single point with band energies, 5 runs (44 atoms, 2×2×2 k-mesh): from 22 s (bands at 8 k-points) to 6.6 min (bands at 320 k-points) on 16 vCPUs (Intel Xeon), summing to 14 min.", "r²SCAN+rVV10 single point with band energies (44 atoms, 2×2×2 k-mesh, bands at 1 k-point): 27 s on 4 vCPUs (Intel Xeon).", "BoltzTraP2, band interpolation and Boltzmann transport (44 atoms, 17 bands, 35 irreducible k-points): 5 s on 4 vCPUs (AMD EPYC).", "Together these used 3.8 vCPU-hours."]}}